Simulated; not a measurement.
{"material": "NbIr₃ on 4H-SiC(000-1)", "family": "contacts to silicon carbide", "design": {"semiconductor": "4H-SiC", "face": "(000-1)", "contact": "NbIr3"}, "name": "NbIr₃ on 4H-SiC(000-1)", "semiconductor": "4H-SiC", "semiconductor_face": "(000-1)", "contact": "NbIr3", "contact_structure": "relaxed from COD 1538111", "contact_space_group": "Pm-3m", "spin": "none, so any magnetic order is left out", "terminating_element": null, "segregated_element": null, "method": "Periodic cells of alternating semiconductor and contact, each with two interfaces and its own orientation of the contact, which takes the strain. The learned potential PET-MAD chose each cell's endings and arrangement. Our DFT code then relaxed all but the semiconductor's middle in r²SCAN (PAW, 480 eV). A barrier joins r²SCAN's Fermi level to the bulk's HSE06 band edges through the electrostatic potential in that middle, with spin–orbit coupling in the valence edge. It is the named face's, and the interface energy is the mean of that face's and the opposite one's. The interface energy is against the bulk semiconductor and the strained contact, whose strain energy is the learned potential's, at the chemical potentials given, which are in the middle of any range that is left free, and against the pure element for any added atoms. That with no reservoir has each cell at the potentials that favour it least, of those that the two crystals allow. A relaxation has settled once its forces are under 0.12 eV/Å and the next step promises under 0.03 eV, or once they are under 0.35 eV/Å and two steps have gained under 0.03 eV.", "check_against_measurements": {"summary": "This method failed its comparison with measurements on such contacts. Against 8 published barriers of cleanly laid or reacted contacts on bare 6H-SiC, it was 0.39 eV off (root mean square), and 0.18 eV too high on average. Seven more, on oxygen-covered 3C-SiC, were 0.71 eV too low. Over all 15, the difference between two contacts was 0.51 eV off, which is worse than the 0.41 eV of predicting none, and had the right sign in only 12 of 23 pairs that differ by 0.2 eV or more. Most compounds, and interface energies, are unchecked. The calculated gaps are 0.11 to 0.14 eV under the measured ones in Hara's thesis (Kyoto University). So these values are this method's, and aren't known to be a real contact's.", "properties": {}}, "notes": ["with one cell, the barrier is that of the arrangement found, and another search could give a different one", "on this polar face the barrier is rough, as the potential's slope in the semiconductor's middle is followed in a straight line to the face", "every interface is clean and at 0 K; the search lets the outer 3 to 4 Å of each crystal mix, which for a reactive metal can take up most or all of the contact, as that may be only 11 Å thick", "the search is short and can miss the lowest arrangement, and the barriers have no image lowering or band bending", "the k-mesh is shifted to leave out the zone's centre, so states at a band's very edge aren't sampled; a negative barrier means that the Fermi level lies in the band, and its size is rough", "VASP supplied the band edges' small steps from the k-mesh to the true extrema, and the spin–orbit shift", "the search could add or remove outer atoms, so the element that meets the contact needn't be the one that usually ends this face"], "electron_barrier_eV": 0.71, "hole_barrier_eV": 2.42, "hse06_band_gap_eV": 3.14, "interface_energy_J_per_m2": 1.5, "interface_energy_with_no_reservoir_J_per_m2": 2.33, "values_are": "means over the cells", "cells_without_a_result": 0, "barrier_standard_error_eV": 0.27, "barrier_standard_error_is": "from the 0.27 eV by which such a contact's cells usually scatter", "chemical_potentials_against_the_elements_eV": {"Si": -0.36, "C": -0.36, "Nb": -1.35, "Ir": -0.45}, "cells": [{"contact_face": "(100)", "contact_strains_percent": [0.4, -3.4], "area_angstrom2": 73.7, "formula": "C72Ir55Nb15Si81", "electron_barrier_eV": 0.71, "hole_barrier_eV": 2.42, "interface_energy_J_per_m2": 1.5, "rough_electron_barrier_at_the_opposite_face_eV": 2.02, "k_mesh": [6, 2, 1], "largest_force_eV_per_angstrom": 0.047, "relaxation_settled": true, "thickest_mixed_layer_angstrom": 0.0, "contact_atoms": 70, "contact_atoms_over_3.6_angstrom_from_the_semiconductors": 43, "structure_from_the_learned_potential": {"lattice_angstrom": [[4.614, 2.664, 0.0], [-9.227, 10.655, 0.0], [1.848, -5.668, 35.837]], "species": ["Ir", "Ir", "Ir", "Ir", "Ir", "Nb", "Nb", "Nb", "Nb", "Nb", "Ir", "Ir", "Ir", "Ir", "Ir", "Ir", "Ir", "Ir", "Ir", "Ir", "Si", "Si", "Si", "Si", "Si", "Si", "Si", "Si", "Si", "C", "C", "C", "C", "C", "C", "C", "C", "C", "Si", "Si", "Si", "Si", "Si", "Si", "Si", "Si", "Si", "C", "C", "C", "C", "C", "C", "C", "C", "C", "Si", "Si", "Si", "Si", "Si", "Si", "Si", "Si", "Si", "C", "C", "C", "C", "C", "C", "C", "C", "C", "Si", "Si", "Si", "Si", "Si", "Si", "Si", "Si", "Si", "C", "C", "C", "C", "C", "C", "C", "C", "C", "Si", "Si", "Si", "Si", "Si", "Si", "Si", "Si", "Si", "C", "C", "C", "C", "C", "C", "C", "C", "C", "Si", "Si", "Si", "Si", "Si", "Si", "Si", "Si", "Si", "C", "C", "C", "C", "C", "C", "C", "C", "C", "Si", "Si", "Si", "Si", "Si", "Si", "Si", "Si", "Si", "C", "C", "C", "C", "C", "C", "C", "C", "C", "Si", "Si", "Si", "Si", "Si", "Si", "Si", "Si", "Si", "C", "C", "C", "C", "C", "C", "C", "C", "C", "Si", "Si", "Si", "Si", "Si", "Si", "Si", "Si", "Si", "Ir", "Ir", "Ir", "Ir", "Ir", "Ir", "Ir", "Ir", "Ir", "Ir", "Nb", "Nb", "Nb", "Ir", "Ir", "Nb", "Nb", "Ir", "Ir", "Ir", "Ir", "Ir", "Ir", "Ir", "Ir", "Ir", "Ir", "Ir", "Ir", "Ir", "Nb", "Nb", "Nb", "Nb", "Nb", "Ir", "Ir", "Ir", "Ir", "Ir", "Ir", "Ir", "Ir", "Ir", "Ir", "Ir", "Ir", "Ir", "Ir", "Ir"], "cartesian_positions_angstrom": [[-2.609, 7.012, -14.63], [0.161, 2.214, -14.626], [-6.3, 8.08, -14.621], [-5.373, 11.8, -14.62], [1.082, 5.944, -14.617], [-3.988, 9.414, -14.615], [-7.678, 10.478, -14.609], [-0.322, 8.333, -14.597], [2.444, 3.54, -14.596], [-1.2, 4.629, -14.592], [-3.074, 5.163, -12.766], [-1.673, 2.74, -12.765], [-4.436, 7.603, -12.749], [4.37, 3.001, -12.747], [-3.529, 11.209, -12.722], [-5.892, 9.972, -12.719], [-2.074, 8.847, -12.7], [2.018, 1.759, -12.698], [-0.751, 6.469, -12.66], [0.622, 4.092, -12.659], [0.029, 5.348, -10.462], [1.549, 2.661, -10.454], [-1.537, 8.006, -10.454], [-6.14, 10.658, -10.426], [-3.07, 10.666, -10.426], [-4.619, 7.986, -10.412], [-4.622, 13.32, -10.41], [-3.081, 5.323, -10.405], [-1.546, 2.664, -10.405], [-1.536, 6.221, -9.782], [0.003, 3.556, -9.782], [-7.687, 11.535, -9.765], [-3.084, 8.889, -9.765], [-4.618, 6.208, -9.756], [3.065, 3.555, -9.756], [-6.149, 8.875, -9.748], [-4.617, 11.551, -9.748], [1.538, 6.217, -9.738], [-1.534, 6.221, -7.886], [0.004, 3.558, -7.886], [-3.076, 8.884, -7.879], [-7.688, 11.545, -7.879], [-4.617, 6.214, -7.877], [3.07, 3.554, -7.876], [-6.152, 8.882, -7.87], [-4.614, 11.546, -7.87], [1.537, 6.218, -7.868], [-3.077, 7.105, -7.256], [-1.535, 4.445, -7.255], [-0.002, 1.78, -7.256], [-1.539, 9.768, -7.246], [-4.614, 9.77, -7.244], [-7.69, 9.771, -7.244], [-6.155, 12.434, -7.245], [-0.002, 7.105, -7.244], [1.535, 4.442, -7.244], [-0.0, 1.779, -5.36], [-7.689, 9.77, -5.355], [-6.153, 12.433, -5.356], [-6.152, 7.105, -5.356], [-4.613, 9.769, -5.355], [-0.001, 7.106, -5.355], [-3.075, 7.104, -5.36], [1.538, 4.441, -5.356], [-1.536, 4.442, -5.36], [1.536, 0.89, -4.718], [-6.151, 8.88, -4.717], [-4.614, 11.545, -4.717], [-4.614, 6.218, -4.718], [-3.076, 8.879, -4.718], [-3.075, 3.554, -4.719], [-1.538, 6.217, -4.718], [3.076, 3.554, -4.718], [-0.0, 3.554, -4.718], [1.538, 0.888, -2.832], [-6.152, 8.879, -2.832], [-4.614, 11.543, -2.832], [-4.614, 6.215, -2.832], [-3.076, 8.879, -2.832], [-3.076, 3.552, -2.832], [-1.538, 6.215, -2.832], [3.076, 3.552, -2.832], [0.0, 3.552, -2.832], [-6.152, 10.655, -2.209], [-4.614, 7.991, -2.209], [-3.076, 10.655, -2.209], [-3.076, 5.327, -2.209], [-1.538, 7.991, -2.209], [-1.538, 2.664, -2.209], [0.0, 5.327, -2.209], [0.0, 0.0, -2.209], [1.538, 2.664, -2.209], [-6.152, 10.655, -0.315], [-4.614, 7.991, -0.315], [-3.076, 10.655, -0.315], [-3.076, 5.327, -0.315], [-1.538, 7.991, -0.315], [-1.538, 2.664, -0.315], [0.0, 5.327, -0.315], [0.0, 0.0, -0.315], [1.538, 2.664, -0.315], [1.538, 0.888, 0.315], [-6.152, 8.879, 0.315], [-4.614, 11.543, 0.315], [-4.614, 6.215, 0.315], [-3.076, 8.879, 0.315], [-3.076, 3.552, 0.315], [-1.538, 6.215, 0.315], [3.076, 3.552, 0.315], [0.0, 3.552, 0.315], [1.538, 0.888, 2.203], [-6.152, 8.879, 2.203], [-4.614, 11.543, 2.203], [-4.614, 6.215, 2.203], [-3.076, 8.879, 2.203], [-3.076, 3.552, 2.203], [-1.538, 6.215, 2.203], [3.076, 3.552, 2.203], [0.0, 3.552, 2.203], [0.0, 1.776, 2.826], [-7.69, 9.767, 2.826], [-6.152, 12.431, 2.826], [-6.152, 7.103, 2.826], [-4.614, 9.767, 2.826], [0.0, 7.103, 2.826], [-3.076, 7.103, 2.826], [1.538, 4.44, 2.826], [-1.538, 4.44, 2.826], [0.006, 1.779, 4.702], [-7.693, 9.765, 4.716], [-6.138, 12.419, 4.704], [-6.159, 7.108, 4.72], [-4.61, 9.754, 4.722], [-0.009, 7.112, 4.722], [-3.075, 7.094, 4.72], [1.535, 4.456, 4.704], [-1.541, 4.437, 4.717], [1.549, 0.896, 5.339], [-6.162, 8.888, 5.365], [-4.602, 11.515, 5.374], [-4.625, 6.232, 5.369], [-3.066, 8.859, 5.369], [-3.094, 3.574, 5.373], [-1.535, 6.201, 5.365], [3.068, 3.546, 5.304], [0.013, 3.556, 5.339], [3.064, 3.544, 7.156], [0.021, 3.555, 7.211], [1.553, 0.902, 7.211], [-1.525, 6.179, 7.249], [-4.639, 6.254, 7.255], [-3.053, 8.834, 7.256], [-6.176, 8.906, 7.249], [-4.588, 11.492, 7.274], [-3.104, 3.595, 7.273], [-4.596, 13.29, 7.727], [-1.552, 2.689, 7.727], [-1.49, 7.922, 7.895], [-4.649, 8.063, 7.896], [-3.111, 5.407, 7.918], [-3.023, 10.58, 7.918], [0.021, 5.292, 7.922], [1.545, 2.665, 7.907], [-6.17, 10.687, 7.922], [-0.178, 0.35, 9.492], [-1.322, 2.332, 9.492], [-4.842, 8.437, 9.755], [-1.26, 7.566, 9.755], [-3.336, 5.839, 9.774], [-2.764, 10.167, 9.775], [0.121, 5.133, 9.83], [-6.257, 10.851, 9.829], [1.553, 2.668, 9.849], [-5.371, 6.671, 11.187], [-3.058, 7.994, 11.184], [3.416, 2.084, 11.314], [1.978, 4.575, 11.318], [-0.311, 3.253, 11.328], [1.123, 0.766, 11.329], [0.616, 6.928, 11.335], [-4.457, 10.384, 11.341], [-6.743, 9.071, 11.352], [-1.667, 5.604, 11.357], [1.553, 2.673, 13.316], [-3.975, 12.243, 13.322], [-2.151, 3.756, 13.323], [-3.552, 6.182, 13.278], [-2.576, 9.818, 13.279], [-1.202, 7.447, 13.331], [-4.919, 8.555, 13.331], [-0.756, 1.341, 13.285], [0.173, 5.064, 13.345], [-6.294, 10.938, 13.345], [-3.062, 8.0, 15.285], [0.622, 6.95, 15.285], [3.396, 2.145, 15.293], [-6.748, 9.052, 15.284], [-0.293, 3.2, 15.291], [-4.438, 10.384, 15.286], [-5.37, 6.669, 15.286], [2.017, 4.533, 15.293], [1.086, 0.81, 15.292], [-1.688, 5.614, 15.284], [-4.903, 8.533, 17.282], [-1.223, 7.475, 17.279], [1.555, 2.676, 17.275], [-3.994, 12.263, 17.281], [-2.14, 3.736, 17.277], [-2.602, 9.866, 17.263], [-3.527, 6.138, 17.262], [-0.756, 1.342, 17.267], [-6.293, 10.924, 17.254], [0.161, 5.077, 17.253], [-3.066, 8.002, 19.23], [0.63, 6.934, 19.217], [3.398, 2.135, 19.23], [-6.755, 9.066, 19.213], [-0.299, 3.21, 19.213], [-4.451, 10.401, 19.231], [-5.372, 6.666, 19.22], [2.008, 4.537, 19.225], [1.089, 0.808, 19.214], [-1.681, 5.608, 19.217]]}, "structure_relaxed_in_r2scan": {"lattice_angstrom": [[4.614, 2.664, 0.0], [-9.227, 10.655, 0.0], [1.859, -5.671, 35.832]], "species": ["Ir", "Ir", "Ir", "Ir", "Ir", "Nb", "Nb", "Nb", "Nb", "Nb", "Ir", "Ir", "Ir", "Ir", "Ir", "Ir", "Ir", "Ir", "Ir", "Ir", "Si", "Si", "Si", "Si", "Si", "Si", "Si", "Si", "Si", "C", "C", "C", "C", "C", "C", "C", "C", "C", "Si", "Si", "Si", "Si", "Si", "Si", "Si", "Si", "Si", "C", "C", "C", "C", "C", "C", "C", "C", "C", "Si", "Si", "Si", "Si", "Si", "Si", "Si", "Si", "Si", "C", "C", "C", "C", "C", "C", "C", "C", "C", "Si", "Si", "Si", "Si", "Si", "Si", "Si", "Si", "Si", "C", "C", "C", "C", "C", "C", "C", "C", "C", "Si", "Si", "Si", "Si", "Si", "Si", "Si", "Si", "Si", "C", "C", "C", "C", "C", "C", "C", "C", "C", "Si", "Si", "Si", "Si", "Si", "Si", "Si", "Si", "Si", "C", "C", "C", "C", "C", "C", "C", "C", "C", "Si", "Si", "Si", "Si", "Si", "Si", "Si", "Si", "Si", "C", "C", "C", "C", "C", "C", "C", "C", "C", "Si", "Si", "Si", "Si", "Si", "Si", "Si", "Si", "Si", "C", "C", "C", "C", "C", "C", "C", "C", "C", "Si", "Si", "Si", "Si", "Si", "Si", "Si", "Si", "Si", "Ir", "Ir", "Ir", "Ir", "Ir", "Ir", "Ir", "Ir", "Ir", "Ir", "Nb", "Nb", "Nb", "Ir", "Ir", "Nb", "Nb", "Ir", "Ir", "Ir", "Ir", "Ir", "Ir", "Ir", "Ir", "Ir", "Ir", "Ir", "Ir", "Ir", "Nb", "Nb", "Nb", "Nb", "Nb", "Ir", "Ir", "Ir", "Ir", "Ir", "Ir", "Ir", "Ir", "Ir", "Ir", "Ir", "Ir", "Ir", "Ir", "Ir"], "cartesian_positions_angstrom": [[-2.61, 7.014, -14.633], [0.158, 2.217, -14.634], [-6.299, 8.08, -14.625], [-5.376, 11.807, -14.626], [1.074, 5.946, -14.613], [-3.994, 9.41, -14.589], [-7.685, 10.473, -14.588], [-0.314, 8.339, -14.573], [2.453, 3.544, -14.57], [-1.216, 4.623, -14.573], [-3.078, 5.163, -12.759], [-1.68, 2.742, -12.76], [-4.42, 7.595, -12.741], [4.371, 3.024, -12.742], [-3.544, 11.21, -12.72], [-5.902, 9.965, -12.719], [-2.066, 8.855, -12.7], [2.025, 1.767, -12.7], [-0.761, 6.467, -12.669], [0.612, 4.089, -12.672], [0.034, 5.352, -10.465], [1.556, 2.642, -10.441], [-1.547, 8.016, -10.44], [-6.134, 10.64, -10.415], [-3.081, 10.678, -10.415], [-4.631, 7.973, -10.399], [-4.636, 13.313, -10.399], [-3.089, 5.312, -10.395], [-1.559, 2.661, -10.396], [-1.542, 6.219, -9.798], [0.002, 3.549, -9.804], [-7.688, 11.515, -9.768], [-3.1, 8.894, -9.771], [-4.622, 6.197, -9.744], [3.057, 3.554, -9.746], [-6.153, 8.863, -9.737], [-4.629, 11.55, -9.736], [1.534, 6.214, -9.725], [-1.529, 6.221, -7.888], [0.009, 3.558, -7.891], [-3.076, 8.886, -7.877], [-7.684, 11.539, -7.876], [-4.615, 6.212, -7.869], [3.072, 3.553, -7.87], [-6.149, 8.878, -7.863], [-4.614, 11.546, -7.863], [1.537, 6.215, -7.863], [-3.072, 7.105, -7.254], [-1.531, 4.443, -7.256], [0.003, 1.78, -7.255], [-1.537, 9.764, -7.236], [-4.612, 9.769, -7.236], [-7.688, 9.767, -7.235], [-6.154, 12.433, -7.236], [-0.0, 7.103, -7.236], [1.538, 4.44, -7.236], [0.001, 1.779, -5.358], [-7.689, 9.769, -5.35], [-6.152, 12.432, -5.35], [-6.151, 7.102, -5.35], [-4.612, 9.767, -5.35], [-0.001, 7.103, -5.351], [-3.073, 7.103, -5.357], [1.538, 4.439, -5.351], [-1.534, 4.442, -5.359], [1.537, 0.89, -4.714], [-6.151, 8.879, -4.713], [-4.614, 11.543, -4.713], [-4.611, 6.216, -4.716], [-3.075, 8.878, -4.714], [-3.073, 3.553, -4.718], [-1.538, 6.215, -4.715], [3.078, 3.554, -4.716], [-0.0, 3.552, -4.715], [1.538, 0.888, -2.832], [-6.152, 8.879, -2.832], [-4.614, 11.543, -2.832], [-4.614, 6.215, -2.832], [-3.076, 8.879, -2.832], [-3.076, 3.552, -2.832], [-1.538, 6.215, -2.832], [3.076, 3.552, -2.832], [0.0, 3.552, -2.832], [-6.152, 10.655, -2.209], [-4.614, 7.991, -2.209], [-3.076, 10.655, -2.209], [-3.076, 5.327, -2.209], [-1.538, 7.991, -2.209], [-1.538, 2.664, -2.209], [0.0, 5.327, -2.209], [0.0, 0.0, -2.209], [1.538, 2.664, -2.209], [-6.152, 10.655, -0.315], [-4.614, 7.991, -0.315], [-3.076, 10.655, -0.315], [-3.076, 5.327, -0.315], [-1.538, 7.991, -0.315], [-1.538, 2.664, -0.315], [0.0, 5.327, -0.315], [0.0, 0.0, -0.315], [1.538, 2.664, -0.315], [1.538, 0.888, 0.315], [-6.152, 8.879, 0.315], [-4.614, 11.543, 0.315], [-4.614, 6.215, 0.315], [-3.076, 8.879, 0.315], [-3.076, 3.552, 0.315], [-1.538, 6.215, 0.315], [3.076, 3.552, 0.315], [0.0, 3.552, 0.315], [1.538, 0.888, 2.203], [-6.152, 8.879, 2.203], [-4.614, 11.543, 2.203], [-4.614, 6.215, 2.203], [-3.076, 8.879, 2.203], [-3.076, 3.552, 2.203], [-1.538, 6.215, 2.203], [3.076, 3.552, 2.203], [0.0, 3.552, 2.203], [0.0, 1.776, 2.826], [-7.69, 9.767, 2.826], [-6.152, 12.431, 2.826], [-6.152, 7.103, 2.826], [-4.614, 9.767, 2.826], [0.0, 7.103, 2.826], [-3.076, 7.103, 2.826], [1.538, 4.44, 2.826], [-1.538, 4.44, 2.826], [0.007, 1.78, 4.71], [-7.694, 9.767, 4.719], [-6.139, 12.422, 4.709], [-6.158, 7.11, 4.721], [-4.61, 9.755, 4.721], [-0.009, 7.112, 4.721], [-3.074, 7.094, 4.72], [1.537, 4.456, 4.709], [-1.54, 4.436, 4.719], [1.551, 0.897, 5.341], [-6.163, 8.889, 5.362], [-4.601, 11.513, 5.369], [-4.626, 6.234, 5.365], [-3.066, 8.858, 5.366], [-3.095, 3.578, 5.369], [-1.535, 6.201, 5.363], [3.07, 3.548, 5.314], [0.015, 3.559, 5.341], [3.08, 3.555, 7.178], [0.025, 3.564, 7.216], [1.56, 0.903, 7.216], [-1.52, 6.186, 7.248], [-4.639, 6.26, 7.251], [-3.051, 8.834, 7.252], [-6.17, 8.908, 7.247], [-4.582, 11.489, 7.271], [-3.105, 3.608, 7.272], [-4.577, 13.279, 7.721], [-1.553, 2.716, 7.721], [-1.485, 7.925, 7.892], [-4.648, 8.068, 7.893], [-3.112, 5.423, 7.911], [-3.014, 10.575, 7.911], [0.021, 5.302, 7.924], [1.547, 2.669, 7.911], [-6.165, 10.686, 7.924], [-0.206, 0.364, 9.476], [-1.324, 2.305, 9.476], [-4.834, 8.406, 9.759], [-1.271, 7.602, 9.758], [-3.32, 5.82, 9.771], [-2.783, 10.19, 9.771], [0.109, 5.152, 9.833], [-6.25, 10.837, 9.833], [1.557, 2.675, 9.851], [-5.367, 6.673, 11.198], [-3.055, 7.997, 11.164], [3.406, 2.08, 11.3], [1.97, 4.574, 11.304], [-0.307, 3.257, 11.292], [1.126, 0.769, 11.296], [0.604, 6.94, 11.326], [-4.454, 10.372, 11.336], [-6.733, 9.059, 11.344], [-1.672, 5.62, 11.356], [1.55, 2.67, 13.306], [-3.982, 12.252, 13.327], [-2.145, 3.745, 13.327], [-3.545, 6.17, 13.307], [-2.577, 9.831, 13.305], [-1.204, 7.446, 13.351], [-4.917, 8.553, 13.35], [-0.754, 1.34, 13.302], [0.165, 5.07, 13.345], [-6.292, 10.924, 13.342], [-3.062, 7.999, 15.29], [0.625, 6.943, 15.288], [3.393, 2.144, 15.281], [-6.748, 9.055, 15.288], [-0.294, 3.2, 15.282], [-4.44, 10.389, 15.287], [-5.37, 6.668, 15.291], [2.016, 4.53, 15.282], [1.086, 0.81, 15.28], [-1.683, 5.611, 15.289], [-4.902, 8.527, 17.29], [-1.222, 7.474, 17.289], [1.556, 2.672, 17.282], [-3.992, 12.267, 17.289], [-2.134, 3.727, 17.286], [-2.603, 9.868, 17.264], [-3.522, 6.131, 17.262], [-0.752, 1.338, 17.266], [-6.289, 10.926, 17.248], [0.165, 5.073, 17.25], [-3.065, 7.998, 19.222], [0.634, 6.932, 19.219], [3.4, 2.134, 19.224], [-6.749, 9.068, 19.218], [-0.296, 3.206, 19.214], [-4.448, 10.402, 19.227], [-5.371, 6.668, 19.218], [2.01, 4.534, 19.218], [1.096, 0.806, 19.216], [-1.673, 5.605, 19.218]]}}], "notes_on_the_results": {"notes": ["the search could add or remove atoms at the chemical potentials given, as if from a reservoir, and the interface energy includes what that gained; had the two crystals been their only source, with pure elements left over, the same cells would give 2.33 J/m², or less if those elements reacted in turn"]}, "run_times": ["structure search with the learned potential PET-MAD, 2 runs (74 to 223 atoms): 372 to 1,330 s each on 16 vCPUs (AMD EPYC).", "r²SCAN relaxation in our DFT code (223 atoms): 654 s on 16 vCPUs (AMD EPYC).", "r²SCAN single point in our DFT code (223 atoms): 1,023 s on 16 vCPUs (AMD EPYC)."]}